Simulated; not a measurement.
{"formula": "LiSmS2", "space_group": "R-3m", "property": "refractive index and optical absorption", "method": {"name": "r²SCAN by independent particles, moved to HSE06's gap, without excitons, local fields, phonons or spin–orbit coupling", "program": "our DFT code", "known_error": "We have no test with 4f electrons held in the core, and in our tests on 54 other crystals with direct gaps over 1.2 eV, it missed the refractive index measured below the gap by 3% on average."}, "notes": ["The 4f electrons of Sm are held in the core, so every transition from or to them is missing, and the real crystal can absorb light below these onsets.", "The onsets share the error of HSE06's gap. In our tests on six semiconductors with 4f electrons in the core, HSE06's gap was narrower than the measured one, mostly an edge of absorption, by 0.35 eV on average and by up to 0.6.", "Coordinates of k are in the reciprocal axes of the conventional cell.", "The remaining notes are on the crystal's structure and ground state.", "Sm is calculated as trivalent, with its 4f electrons held in the core, so their moment and levels are left out. Its PAW file is pslibrary's, regenerated with an added f projector that was set by agreement with VASP.", "Sm's empty 4f level may really lie below the conduction band, and narrow the gap.", "The gap in r²SCAN is usually too narrow, unless a real 4f level lies inside it."], "caution": "The crystal's structure or ground state is in some doubt; see the notes after the results.", "values": {"refractive_index_at_long_wavelengths": 2.34, "electronic_permittivity": 5.48, "refractive_index_at_589_nm": 2.47, "refractive_index_at_589_nm_by_polarisation": {"across c": 2.51, "along c": 2.39}, "birefringence_at_long_wavelengths": 0.099, "birefringence_at_589_nm": 0.118, "abbe_number": 14, "onset_of_direct_absorption_at_1_per_μm_eV": 3.65, "onset_above_band_gap_eV": 0.97, "onset_of_direct_absorption_at_10_per_μm_eV": 3.7, "direct_absorption_at_589_nm_per_μm": 0, "efficiency_of_an_ideal_solar_cell_0.5_μm_thick_by_direct_absorption_percent": 0.5}, "structure": {"cell": {"a": 3.998, "c": 18.612}, "sites": [["Li", "3a", 0, 0, 0], ["Sm", "3b", 0, 0, 0.5], ["S", "6c", 0, 0, 0.2512]], "relaxed_in": "r²SCAN", "starting_structure": "a calculated one from the Materials Project"}, "ground_state": {"method": "r²SCAN", "program": "our DFT code", "energy_above_hull_meV_per_atom": 0, "magnetic_order_without_4f_moments": "none"}, "notes_on_the_results": {"notes": ["Every transition is moved up by 0.59 eV, which makes the least direct gap 3.65 eV, as in HSE06. The band gap in HSE06 is 2.69 eV, and without phonons nothing is absorbed between the two.", "The transition across r²SCAN's least direct gap, at the zone-boundary point k = (0, 0.5, 1), is allowed: its Kane energy 2|p|²/m is 2.13 eV, as a mean over polarisations (1.0 across c and 4.3 along c).", "Up to 11 eV, the mean ε₂, smoothed by 0.1 eV, has peaks of 8.8 at 4.5 eV and 11 at 6.9 eV.", "Sunlight (AM1.5G) offers 4.1 mA/cm² above the band gap of 2.69 eV, of which a film 500 nm thick on a mirror, with no reflection at its front, absorbs 0.2 by direct transitions. With only the radiative loss of a perfect absorber with that gap, a film's efficiency would be 0.5%. With so indirect a gap a real film also absorbs with a phonon's help, as silicon does, and could be far more efficient.", "The remaining notes are on the crystal's structure and ground state.", "Only estimates put some other structures of this formula higher, so one may still be lower. They rest partly on a stored DFT result in VASP's r²SCAN, shifted by a fit to the scale of our DFT code's r²SCAN, and partly on a structure that a learned potential relaxed, and DFT didn't."]}, "run_times": {"this_property": ["Our DFT code, HSE06 single point with band energies (4 atoms, 108 k-points, bands at 3 k-points): 23 s on 16 vCPUs (AMD EPYC).", "Our DFT code, r²SCAN single point with independent-particle optics (4 atoms, 196 k-points, 35 bands, k·p interpolation between the k-points): 27 s on 4 vCPUs (Intel Xeon).", "Our DFT code, r²SCAN single point with independent-particle optics (4 atoms, 196 k-points, 1 k-point for the optics, 14 empty bands): 7 s on 4 vCPUs (Intel Xeon).", "Together these used 8.4 vCPU-minutes."]}}